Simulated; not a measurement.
{"formula": "Ag4Au7Ge", "space_group": "P-1", "property": "relaxed structure and formation energy", "method": {"name": "r²SCAN", "program": "dft", "known_error": "On alloys and other crystals with few anions or none in our tests, it missed measured formation enthalpies by 0.05 eV per atom and volumes by 1.5% on average. Its competing phases and elements may have used any of our builds. Put on one zero, their energies agreed within 0.13 meV per atom in nine of ten, but about one magnetic run in fifty ended in another state."}, "notes": ["A learned potential took the relaxation's first steps, and DFT finished it. No distortion of lower symmetry was looked for, except any that an order of spins or orbitals brings, so the crystal may be unstable against one.", "The values with spin–orbit coupling rest on a further run, with no atom moved. All the others leave it out.", "The hull is built from a list of measured and predicted phases of these elements, in the same method. Most of those were relaxed by a learned potential and then loosely by DFT, which in a few left the potential's cell as it was.", "In our tests the cohesive energies of 22 transition metals missed by 0.4 eV per atom on average, and a compound carries its elements' errors in proportion.", "The states at the Fermi level are averaged over about 0.1 eV.", "A label such as Ag1 counts that element's sites, in the structure's order.", "The formation energy is relative to fcc Ag, fcc Au and diamond Ge.", "Our list of phases has no other structure of this formula, so none was compared."], "structure": {"cell": {"a": 5.18, "b": 5.692, "c": 8.18, "alpha": 110.88, "beta": 103.94, "gamma": 92}, "sites": [["Ag", "2i", 0.086, 0.9011, 0.3275], ["Ag", "2i", 0.0987, 0.4101, 0.3385], ["Au", "1a", 0, 0, 0], ["Au", "2i", 0.2484, 0.5627, 0.9888], ["Au", "2i", 0.4024, 0.337, 0.658], ["Au", "2i", 0.4019, 0.8362, 0.6527], ["Ge", "1d", 0.5, 0, 0]], "relaxed_in": "r²SCAN", "before_relaxation": {"source": "a calculated one from the Alexandria database", "space_group": "P-1", "cell": {"a": 5.288, "b": 5.723, "c": 8.121, "alpha": 109.82, "beta": 102.96, "gamma": 91.8}, "sites": [["Ag", "2i", 0.0907, 0.9052, 0.3291], ["Ag", "2i", 0.1033, 0.4115, 0.3352], ["Au", "1a", 0, 0, 0], ["Au", "2i", 0.2489, 0.5587, 0.9929], ["Au", "2i", 0.396, 0.3361, 0.6589], ["Au", "2i", 0.3971, 0.8331, 0.651], ["Ge", "1d", 0.5, 0, 0]]}}, "values": {"formation_energy_eV_per_atom": 0.005, "energy_above_hull_meV_per_atom": 68, "cohesive_energy_eV_per_atom": 3.27, "band_gap_eV": 0.0, "states_at_fermi_level_per_eV_per_atom": 0.29, "unenhanced_sommerfeld_coefficient_mJ_per_K2_per_mol_of_atoms": 0.68, "density_g_per_cm3": 14.42, "volume_Å3_per_atom": 18.06, "magnetic_order": "none", "formation_energy_with_spin_orbit_eV_per_atom": 0.007, "band_gap_with_spin_orbit_eV": 0.0, "states_at_fermi_level_with_spin_orbit_per_eV_per_atom": 0.29, "dimensions_of_bonding": 3, "is_polar": false, "nearest_neighbours_Å": {"Au–Ge": 2.57, "Au–Au": 2.71, "Ag–Ag": 2.83, "Ag–Au": 2.83}, "neighbours": {"Ag1": "3 Ag (1 at 2.83, 1 at 2.86 and 1 at 3.01 Å) and 9 Au at 2.86 to 3.09 Å", "Ag2": "8 Au at 2.83 to 3.01 Å and 3 Ag (1 at 2.83, 1 at 2.86 and 1 at 2.92 Å)", "Au1": "2 Ge at 2.59 Å, 6 Au (2 at 2.82, 2 at 3.45 and 2 at 3.49 Å) and 4 Ag (2 at 2.83 and 2 at 2.86 Å)", "Au2": "6 Au (5 at 2.71 to 2.87 and 1 at 3.45 Å), 1 Ge at 2.73 Å and 3 Ag (1 at 2.90, 1 at 3.05 and 1 at 3.09 Å)", "Au3": "5 Au at 2.82 to 2.87 Å and 6 Ag at 2.88 to 3.01 Å", "Au4": "1 Ge at 2.57 Å, 3 Au (1 at 2.82, 1 at 2.84 and 1 at 2.86 Å) and 6 Ag at 2.88 to 2.99 Å", "Ge": "6 Au (2 at 2.57, 2 at 2.59 and 2 at 2.73 Å)"}, "shortest_distances_of_other_pairs_Å": {"Ag–Ge": 3.67}, "lowest_mixture_of_other_formulas": [{"formula": "Ag2Au3", "space_group": "P4/m", "share_of_atoms": 0.694, "formation_energy_eV_per_atom": -0.071, "structure_is_from": "OQMD"}, {"formula": "AgAu3", "space_group": "Pm-3m", "share_of_atoms": 0.222, "formation_energy_eV_per_atom": -0.06, "structure_is_from": "the Materials Project"}, {"formula": "Ge", "share_of_atoms": 0.083}], "energy_above_that_mixture_meV_per_atom": 68}, "notes_on_the_results": {"notes": ["No lower state came from starting with parallel spins."]}, "run_times": {"relaxation_and_ground_state": ["The learned potential PET-MAD, first guess at the structure, which DFT may not use (12 atoms): 17 s on 4 vCPUs (AMD EPYC).", "r²SCAN single point (12 atoms, 48 k-points, spin-polarised): 36 s on 4 vCPUs (Intel Xeon).", "r²SCAN single point, 4 runs (12 atoms): from 4 s (144 k-points, light settings) to 27 s (144 k-points, spin-polarised, light settings) on 16 vCPUs, summing to 51 s.", "r²SCAN relaxation, 2 runs (12 atoms): 23 s (216 k-points, 7 steps) and 75 s (480 k-points, 5 steps) on 16 vCPUs.", "r²SCAN single point with band energies (12 atoms, 240 k-points, bands at 562 k-points): 19 s on 16 vCPUs (AMD EPYC).", "r²SCAN single point with density of states (12 atoms, 105 k-points, 840-point k-mesh for the density of states): 9 s on 16 vCPUs (AMD EPYC).", "r²SCAN+SOC single point with density of states (12 atoms, 105 k-points, 840-point k-mesh for the density of states): 2.4 min on 16 vCPUs (Intel Xeon).", "Together these used 89 vCPU-minutes."]}}